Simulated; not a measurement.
{"formula": "CaTaO2N", "space_group": "Pmc2_1", "property": "relaxed structure and ground state", "method": {"name": "BLYP", "program": "dft", "in_general": "The crystal is relaxed with density functional theory in a plane-wave PAW code, using BLYP, a GGA functional, with spin. DFT starts from a learned potential's guess (PET-MAD or PET-OMat) where that lies near the starting structure, and from the starting structure too where the guess goes far. A few collinear magnetic orders are tried wherever a moment survives, and the relaxation keeps the starting symmetry unless such an order lowers it. All this is at 0 K, for perfectly ordered crystals, without zero-point energy, spin–orbit coupling, a Hubbard U or long-range dispersion forces.", "caveats": ["The real crystal has O and N mixed. This is an ordered model of it."]}, "structure": {"cell": {"a": 7.905, "b": 5.647, "c": 5.789}, "sites": [["Ca", "2a", 0, 0.2317, 0], ["Ca", "2b", 0.5, 0.2535, 0.0842], ["Ta", "4c", 0.2542, 0.2669, 0.5506], ["O", "2a", 0, 0.3345, 0.5454], ["O", "2b", 0.5, 0.1549, 0.5003], ["O", "4c", 0.2026, 0.0353, 0.2275], ["N", "4c", 0.2959, 0.4645, 0.8132]], "relaxed_in": "BLYP", "starting_structure": "a calculated one from the Materials Project", "before_relaxation": {"space_group": "Pmc2_1", "cell": {"a": 7.858, "b": 5.597, "c": 5.715}, "sites": [["Ca", "2a", 0, 0.2321, 0], ["Ca", "2b", 0.5, 0.2577, 0.0868], ["Ta", "4c", 0.2541, 0.2654, 0.5494], ["O", "2a", 0, 0.332, 0.5555], ["O", "2b", 0.5, 0.1533, 0.5084], ["O", "4c", 0.202, 0.0376, 0.2414], ["N", "4c", 0.296, 0.4643, 0.8212]]}}, "values": {"volume_Å3_per_atom": 12.92, "density_g_per_cm3": 6.86, "formation_energy_eV_per_atom": -2.524, "band_gap_eV": 1.92, "least_direct_gap_eV": 2.01, "magnetic_order": "none"}, "notes_on_the_results": {"notes": ["Relaxed CaTaO₂N: space group Pmc2_1, 20 atoms in the primitive cell, 12.92 Å³ per atom, 6.86 g/cm³", "Neighbours: Ca1 has 6 O at 2.35 to 2.71 Å and 2 N at 2.89 Å [2 more O at 3.21 Å]. Ca2 has 4 O (1 at 2.36, 1 at 2.47 and 2 at 2.78 Å) and 4 N (2 at 2.55 and 2 at 2.63 Å). Ta has 2 N at 1.91 and 2.07 Å and 4 O (3 at 2.03 to 2.06 and 1 at 2.32 Å) [TaN₂O₄ octahedron, uneven bonds, angles 83 to 97°]. O1 and O2 have 2 Ta at 2.05 to 2.06 Å (141 to 158° apart) and 2 Ca at 2.36 to 2.70 Å. O3 has 2 Ta at 2.03 and 2.32 Å and 3 Ca (1 at 2.35, 1 at 2.71 and 1 at 2.78 Å). N has 2 Ta at 1.91 and 2.07 Å (158° apart) and 3 Ca (1 at 2.55, 1 at 2.63 and 1 at 2.89 Å). The shortest Ca–Ta distance is 3.29 Å, Ta–Ta 3.89 Å and Ca–Ca 3.90 Å.", "Formation energy: −2.524 eV per atom, from fcc Ca (space group Fm-3m), bcc Ta (space group Im-3m), O₂ molecules and N₂ molecules.", "Magnetism: no moments survive from a start with parallel spins.", "Band gap (BLYP): 1.92 eV, indirect, from the zone-boundary point k = (0, 0.5, 0) to Γ. The least direct gap is 2.01 eV, at Γ. Here k is in the reciprocal axes of the conventional cell."]}, "run_times": {"this_calculation": ["The learned potential PET-MAD, first guess at the structure, which DFT may not use (20 atoms): 10 s on 4 vCPUs (AMD EPYC).", "BLYP single point, 2 runs (20 atoms): 17 s (36 k-points, spin-polarised) and 20 s (150 k-points) on 4 vCPUs (AMD EPYC).", "BLYP relaxation (20 atoms, 36 k-points, 8 steps): 17 s on 4 vCPUs (AMD EPYC).", "BLYP single point with band energies (20 atoms, 36 k-points, bands at 72 k-points): 12 s on 16 vCPUs (AMD EPYC).", "BLYP single point with band energies (20 atoms, 36 k-points, bands at 42 k-points): 17 s on 4 vCPUs (AMD EPYC).", "Together these used 8.6 vCPU-minutes."]}}